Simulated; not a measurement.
{"formula": "CoCrSe2", "space_group": "Pmm2", "property": "altermagnetism and spin splitting", "method": {"name": "r²SCAN+rVV10", "program": "dft", "known_error": "Its classing of a given order agreed with a second analysis for all 137 antiferromagnets in our tests, so it is as sure as the calculated order and structure."}, "notes": ["In the calculated order, spins are opposed in all of the Co–Cr pairs at 2.73 Å and in none of the Co–Co pairs at 3.85 Å. The real crystal's pattern can be another.", "The remaining notes are on the crystal's structure and ground state.", "Without a U, r²SCAN+rVV10 can turn an insulating sulfide or selenide with moments into a metal, as r²SCAN did GaV₄S₈ in our tests, though most such metals had no gap in HSE06 either.", "r²SCAN+rVV10 can give a metal moments that are too large, or that the real one lacks, and can choose the wrong order.", "r²SCAN puts the magnetic metals Cr, Fe and Co too low in energy beside many of their compounds, so this crystal's energy above the hull may be too high."], "values": {"is_altermagnet": false, "largest_spin_moment_within_a_sphere_μB": 2.93}, "structure": {"cell": {"a": 3.852, "b": 3.874, "c": 5.521}, "sites": [["Co", "1a", 0, 0, 0], ["Cr", "1d", 0.5, 0.5, 0.0043], ["Se", "1b", 0, 0.5, 0.7425], ["Se", "1c", 0.5, 0, 0.264]], "relaxed_in": "r²SCAN+rVV10", "starting_structure": "a calculated one from the Alexandria database"}, "ground_state": {"method": "r²SCAN+rVV10", "program": "dft", "energy_above_hull_meV_per_atom": 179, "magnetic_order": "antiferromagnetic"}, "notes_on_the_results": {"notes": ["It isn't an altermagnet, since a translation takes one spin's atoms to the other's, which makes the two spins' bands the same at every k-point. None of the orders that were searched is one.", "The remaining notes are on the crystal's structure and ground state.", "The crystal's structure is within 0.1 Å of space group P-4m2.", "The crystal's relaxation began in space group Pm with 4 atoms in the primitive cell, and ended within 0.03 Å of the higher symmetry of space group Pmm2."]}}